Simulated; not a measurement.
{"formula": "Ni3(BO3)2", "space_group": "Pnnm", "property": "the electronic and static permittivities, Born charges and optical vibrations at Γ", "method": {"name": "the dielectric response, starting from the crystal as relaxed in r²SCAN+D3", "program": "our DFT code", "run_in": "r²SCAN+D3, with HSE06's ε∞", "as_run": ["Our DFT code calculated the vibrations at Γ and the Born charges in r²SCAN+D3, from the forces and the Berry phases with atoms moved, for the relaxed crystal, in its magnetic order and averaged over that order's domains. Perturbation theory here doesn't take that functional with spin, so the electronic permittivity is HSE06's, on the same structure. In our tests HSE06's electronic permittivity was 5% below the measured one in MnO, and 7 to 25% below PBEsol+U's in four oxides."], "by_quantity": ["birefringence: HSE06, on the structure from r²SCAN+D3, of the electrons alone, at long wavelengths; in size", "electronic permittivity: HSE06, on the structure from r²SCAN+D3", "refractive index: HSE06, on the structure from r²SCAN+D3, of the electrons alone, at long wavelengths"], "in_general": "Perturbation theory gives the electronic permittivity and, except in most magnets, the Born charges. Where it can't take the ground state's functional, another stands in. Harmonic vibrations give the ions' part. Against measurements, r²SCAN's electronic permittivity was typically 5% off (HSE06's 2%), at worst 31% high or 66% low, and the top frequency 3%. Across 120 crystals, r²SCAN's static permittivity was typically 4% off below 20, and 21% above. Our DFT code gives the electrons' response and force constants. A repeat uses VASP. Our own scripts take slopes where runs give only forces or Berry phases, impose symmetry and sum rules, find the modes, and apply Gonze and Lee's formulas."}, "notes": ["Our DFT code calculated the vibrations at Γ and the Born charges in r²SCAN+D3, from the forces and the Berry phases with atoms moved, for the relaxed crystal, in its magnetic order and averaged over that order's domains. Perturbation theory here doesn't take that functional with spin, so the electronic permittivity is HSE06's, on the same structure. In our tests HSE06's electronic permittivity was 5% below the measured one in MnO, and 7 to 25% below PBEsol+U's in four oxides."], "caution": "Some of these results are doubtful; see the notes after them.", "structure": {"cell": {"a": 4.445, "b": 5.38, "c": 8.248}, "sites": [["Ni", "2a", 0, 0, 0], ["Ni", "4f", 0, 0.5, 0.1834], ["B", "4g", 0.4582, 0.254, 0], ["O", "4g", 0.2452, 0.6762, 0], ["O", "8h", 0.2012, 0.7019, 0.3589]], "relaxed_in": "r²SCAN+D3", "starting_structure": "a measured one from the Crystallography Open Database"}, "values": {"electronic_permittivity": "3.62 (in HSE06, on the structure from r²SCAN+D3)", "static_permittivity": 7.1, "refractive_index": "1.904 (in HSE06, on the structure from r²SCAN+D3)", "birefringence": "0.058 (in HSE06, on the structure from r²SCAN+D3)", "lowest_optical_vibration_at_Γ_in_cm⁻¹": "132 (in r²SCAN+D3)", "highest_vibration_at_Γ_without_the_longitudinal_shift_in_cm⁻¹": "1281 (in r²SCAN+D3)", "highest_vibration_at_Γ_with_the_longitudinal_shift_in_cm⁻¹": 1417}, "notes_on_the_results": {"notes": ["Electronic permittivity ε∞, with the ions held: 3.75 along a, 3.59 along b and 3.53 along c, with a mean of 3.62. Well below the gap and above the vibrations, the mean gives a refractive index of 1.904, and the birefringence is 0.058.", "Born charges in e, as means over directions: Ni1 +1.93 (principal values +1.31, +1.99 and +2.51), Ni2 +2.14 (principal values +1.94, +2.16 and +2.31), B +2.31 (principal values +1.25, +2.34 and +3.35), O1 −1.89 (principal values −2.69, −1.72 and −1.27), O2 −1.76 (principal values −2.13, −1.68 and −1.48).", "Static permittivity, with the ions free and the cell held: 7.59 along a, 7.42 along b and 6.38 along c, with a mean of 7.13. Of the 3.51 that the ions add to the mean, 0.61 comes from the vibration at 371 cm⁻¹ (kinetic energy 50% Ni and 44% O), 0.57 from that at 330 cm⁻¹ (50% O, 35% Ni and 15% B) and 0.51 from that at 341 cm⁻¹ (69% O and 25% Ni). The lowest vibration that adds 0.1 or more is at 257 cm⁻¹ (89% Ni), and adds 0.16. The polar vibrations' mean frequency, weighted by what each adds and taken over inverse squares, is 391 cm⁻¹. That leaves out those under 257 cm⁻¹, which together add only 0.09.", "Optical vibrations at Γ, without the longitudinal shift, run from 132 to 1281 cm⁻¹, and number 63. The lowest one's kinetic energy is 57% Ni and 36% O, and the highest one's 74% B and 26% O. With the field that a long polar wave brings, the highest frequency in any direction is 1417 cm⁻¹.", "For comparison, the crystal was relaxed again and calculated wholly in PBEsol, with a U of 6.2 eV on Ni, without dispersion forces. Its volume there is 1.5% larger. That gives a mean electronic permittivity of 3.99 and a static one of 7.82, with the lowest vibration at 129 cm⁻¹."], "on_the_method": {"caveats": ["D3's coefficients change steeply with this crystal's size, which may have given it a false cell, energy, modulus or magnetic order."]}}, "run_times": {"this_calculation": ["Our DFT code, r²SCAN+D3 finite-difference Γ-point phonons with their ground state (44 atoms, 45 k-points, spin-polarised): 60 min on 16 vCPUs (AMD EPYC).", "Our DFT code, r²SCAN+D3 single point with Berry-phase polarisation, 34 runs (44 atoms, 72 k-points, spin-polarised): 3.0 to 10 min each on 16 vCPUs, summing to 3.2 h.", "Our DFT code, HSE06 single point (44 atoms, 12 k-points, spin-polarised): 11 min on 16 vCPUs (Intel Xeon).", "Our DFT code, HSE06 DFPT permittivity and Born charges with their ground state (44 atoms, 12 k-points, spin-polarised): 63 min on 32 vCPUs (Intel Xeon).", "Our DFT code, PBEsol+U single point (44 atoms, 24 k-points, spin-polarised): 53 s on 4 vCPUs (Intel Xeon).", "Our DFT code, PBEsol+U single point (44 atoms, 120 k-points, spin-polarised): 63 s on 16 vCPUs (Intel Xeon).", "Our DFT code, PBEsol+U relaxation (44 atoms, 24 k-points, spin-polarised, 7 steps): 1.9 min on 16 vCPUs (Intel Xeon).", "Our DFT code, PBEsol+U single point with band energies, 3 runs (44 atoms, 120 k-points, spin-polarised): from 45 s (bands at 15 k-points) to 2.0 min (bands at 40 k-points) on 16 vCPUs, summing to 4.7 min.", "Our DFT code, PBEsol+U DFPT Γ-point phonons, permittivity and Born charges with their ground state (44 atoms, 24 k-points, 96-point k-mesh for the field's response in a reduced basis, spin-polarised): 64 min on 16 vCPUs (AMD EPYC).", "Together these used 123 vCPU-hours."]}}